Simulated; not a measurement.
{"material": "amorphous Si₃₀Zr₂₇Hf₂₄Al₁₉ oxynitride with 31% N", "family": "amorphous high-κ oxides", "design": {"base": "Zr", "second": "Si", "second_percent": 30, "third": "Hf", "third_percent": 24, "fourth": "Al", "fourth_percent": 19, "nitrogen": 31}, "nominal_atomic_percent": {"Al": 7.17, "Hf": 9.06, "N": 19.3, "O": 42.96, "Si": 11.32, "Zr": 10.19}, "method": "The learned potential PET-MAD-S 1.6 cooled 6 melts of about 98 atoms (starting temperature 4300 to 4500 K) at 95 to 99 K/ps, with its pressure corrected to DFT's, to 45% of their starting temperature, and then to 300 K in a few ps. r²SCAN+rVV10 then relaxed each glass's atoms and volume at 0 K. Springs kept the hot anions from pairing. So fast a quench leaves more disorder than a real glass has, and the composition may really crystallise or unmix. VASP then calculated the cells in r²SCAN+rVV10 at one k-point, without spin. A learned potential proposes how the ions follow a strain or a field, and directions in which it slides are pinned. That can leave one cell's modulus a fifth too high. The moduli are Voigt's averages, an upper bound. Neighbours are counted within 1.32 times the cation's usual distance to its three nearest anions, and their means are over the cations. The mean bond length averages each kind of bond's median. The formation energy is from the elements' crystals and molecules, with no correction. The electrons' responses are plain r²SCAN's. The spectrum is of independent electrons on a finer mesh, with the empty bands raised by HSE06's shift. Tauc's line is fitted where α is 30,000 to 200,000 per cm, and no gap is given where it ends well below the cells' lowest transitions. The index is at 633 nm, from ε∞ in a finite field, with that spectrum's dispersion.", "check_against_measurements": {"summary": "Against measurements on dense films and bulk glasses of oxides and oxynitrides, this method's mean error, and its root-mean-square error in a change, were: density 1% low and 5% (45 cases); Young's modulus 18% low and 21% (29 cases); index 1% high and 3% (34 cases); dielectric constant κ 3% low and 37% (76 cases); Tauc gap 13% low and 23% (31 cases, and 1 with no value). Over amorphous materials of all sorts, they were 1% high and 2% for 50 bond lengths, and 1% high and 13% for 53 coordination numbers. No formation energy or thermal conductivity was compared.", "properties": {"density": {"bar": "met", "least_change_taken_as_resolved": "12%"}, "Young's modulus": {"bar": "missed, with an error in a change of 21% (23% among films), against a bar of 11% and 64% for predicting no change", "least_change_taken_as_resolved": "26%"}, "refractive index": {"bar": "missed, with an error in a change of 4.1% among films, against a bar of 3.5% and 19% for predicting no change", "least_change_taken_as_resolved": "7%"}, "dielectric constant κ": {"bar": "missed, with an error in a change of 37% (45% among films), against a bar of 15% and 90% for predicting no change", "least_change_taken_as_resolved": "57%"}, "Tauc gap": {"bar": "missed, with an error in a change of 23%, against a bar of 9% and 39% for predicting no change", "least_change_taken_as_resolved": "26%"}, "mean bond length": {"bar": "missed, with an error in a change of 2.7% among films, against a bar of 2% and 22% for predicting no change", "least_change_taken_as_resolved": "4%"}, "mean coordination number": {"bar": "missed, with an error in a change of 13% (15% among films), against a bar of 10% and 69% for predicting no change", "least_change_taken_as_resolved": "17%"}}}, "density_g_per_cm3": {"mean": 5.482, "standard_error": 0.081, "cells": 6}, "youngs_modulus_gpa": {"mean": 140.474, "standard_error": 9.591, "cells": 6}, "refractive_index": {"mean": 2.101, "standard_error": 0.017, "cells": 4}, "static_dielectric_constant": {"mean": 16.275, "standard_error": 0.732, "cells": 4}, "tauc_gap_ev": {"mean": 3.845, "standard_error": 0.088, "cells": 4}, "mean_coordination": {"mean": 5.179, "standard_error": 0.067, "cells": 6}, "mean_bond_length_angstrom": {"mean": 1.99, "standard_error": 0.006, "cells": 6}, "formation_energy_ev_per_atom": {"mean": -2.725, "standard_error": 0.006, "cells": 6}, "neighbours": {"Al": {"N": {"number": 1.571, "median_distance_angstrom": 1.894}, "O": {"number": 2.905, "median_distance_angstrom": 1.809}}, "Hf": {"N": {"number": 2.0, "median_distance_angstrom": 2.152}, "O": {"number": 4.074, "median_distance_angstrom": 2.115}}, "N": {"Al": {"number": 0.579, "median_distance_angstrom": 1.894}, "Hf": {"number": 0.947, "median_distance_angstrom": 2.152}, "Si": {"number": 1.009, "median_distance_angstrom": 1.711}, "Zr": {"number": 1.105, "median_distance_angstrom": 2.19}}, "O": {"Al": {"number": 0.48, "median_distance_angstrom": 1.809}, "Hf": {"number": 0.866, "median_distance_angstrom": 2.115}, "Si": {"number": 0.602, "median_distance_angstrom": 1.646}, "Zr": {"number": 0.965, "median_distance_angstrom": 2.167}}, "Si": {"N": {"number": 1.716, "median_distance_angstrom": 1.711}, "O": {"number": 2.284, "median_distance_angstrom": 1.646}}, "Zr": {"N": {"number": 2.1, "median_distance_angstrom": 2.19}, "O": {"number": 4.083, "median_distance_angstrom": 2.167}}}, "spectrum": {"note": "Near and below the gap it includes the defect states that so fast a quench leaves.", "photon_energy_ev": [2.8, 3.3, 3.8, 4.3, 4.8, 5.3, 5.8, 6.3, 6.8], "epsilon_2": [0.0, 0.0, 0.025, 0.253, 0.809, 1.542, 2.376, 2.997, 3.546]}, "notes_on_the_results": {"remarks": ["HSE06's highest filled and lowest empty levels at Γ, which may be a defect's, lie 3.74, 3.59, 3.77, 3.91 eV apart in the cells. It puts the six levels on each side of the gap 0.95 eV further apart, on average, than r²SCAN does.", "Tauc's line is fitted to the cells' mean r²SCAN spectrum of independent electrons, raised by that much, where α is 30,000 to 200,000 cm⁻¹. α first reaches 10,000 cm⁻¹ at 4.10 eV and 100,000 cm⁻¹ at 4.95 eV.", "The cells' own indices are 2.054, 2.128, 2.096, 2.127, and those cells' mean density is 5.521 g/cm³."]}, "run_times": ["melt and quench on the learned potential PET-MAD-S 1.6 (with VASP's single points, to correct its pressure), 6 runs (98 to 101 atoms): 2,999 to 8,252 s each on 4 vCPUs (AMD EPYC, Intel Xeon).", "r²SCAN+rVV10 relaxation in VASP, 6 runs (98 to 101 atoms): 181 to 472 s each on 16 vCPUs (AMD EPYC).", "r²SCAN response to a field in VASP, 4 runs (98 atoms): 847 to 1,622 s each on 16 vCPUs (AMD EPYC, Intel Xeon).", "r²SCAN+rVV10 force constants in VASP, 4 runs (98 atoms): 415 to 715 s each on 16 vCPUs (AMD EPYC, Intel Xeon).", "r²SCAN+rVV10 elastic constants in VASP, 6 runs (98 to 101 atoms): 591 to 1,223 s each on 16 vCPUs (AMD EPYC, Intel Xeon).", "HSE06 levels in VASP, 4 runs (98 atoms): 132 to 203 s each on 16 vCPUs (AMD EPYC, Intel Xeon).", "r²SCAN optical spectrum in VASP, 4 runs (98 atoms): 418 to 948 s each on 16 vCPUs (AMD EPYC, Intel Xeon)."]}